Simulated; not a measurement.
{"formula": "Th6CoTl2", "space_group": "P-62m", "property": "electric field gradients and quadrupole couplings", "method": {"name": "r²SCAN", "program": "dft", "known_error": "In our tests on 74 crystals, 83 quadrupole couplings of various elements lay typically 10% from the measured ones, and within 25% four times in five, though small ones can be far off."}, "notes": ["The gradients are for atoms at rest. Vzz is the tensor's principal value of largest size. A coupling is the size of eQVzz/h, for the isotope's tabulated quadrupole moment Q (Stone, IAEA, INDC(NDS)-0833, 2021). A site's number counts its element's sites in the structure's order.", "Spin–orbit coupling is left out, which can move the gradients at and beside Th and Tl. In our tests it moved some heavy elements' by next to nothing, and Bi's in Bi₂Se₃ by over half."], "caution": "Some of these results are doubtful; see the notes after them.", "values": {"sites": {"Th1": {"Vzz_1e21_V_per_m2": 23.4, "asymmetry": 0.31, "isotope": "229Th", "quadrupole_coupling_size_MHz": 1763, "highest_NQR_line_MHz": 519}, "Th2": {"Vzz_1e21_V_per_m2": 18.2, "asymmetry": 0.8, "isotope": "229Th", "quadrupole_coupling_size_MHz": 1368, "highest_NQR_line_MHz": 374}, "Co": {"Vzz_1e21_V_per_m2": 3.53, "asymmetry": 0.0, "Vzz_axis": "along c", "isotope": "59Co", "quadrupole_coupling_size_MHz": 35.8, "highest_NQR_line_MHz": 7.68}, "Tl": {"Vzz_1e21_V_per_m2": 31.4, "asymmetry": 0.0}}}, "structure": {"cell": {"a": 8.932, "c": 3.732}, "sites": [["Th", "3f", 0.4004, 0, 0], ["Th", "3g", 0.7639, 0, 0.5], ["Co", "1a", 0, 0, 0], ["Tl", "2d", "1/3", "2/3", 0.5]], "relaxed_in": "r²SCAN", "starting_structure": "a calculated one from the Alexandria database"}, "ground_state": {"method": "r²SCAN", "program": "dft", "energy_above_hull_meV_per_atom": 0, "magnetic_order": "none"}, "notes_on_the_results": {"notes": ["By Löwdin's projections, Co's d orbitals hold 7.88 electrons, and dxy + dx²−y² − (dxz + dyz)/2 − dz² is −0.03, with z along the axis of Vzz. These counts move charge from anions to cations, so they compare only between sites with like neighbours, and to about 0.03 electron. A positive imbalance makes Vzz more positive, but uneven p orbitals, which aren't counted, often outweigh it.", "At Th1, Th2 and Tl, a coarser mesh of k-points may change the gradient by up to a quarter, or by 0.04 × 10²¹ V/m² where it is small.", "We haven't compared a gradient at Th1, Th2 and Tl with measurement, so the known error doesn't cover it.", "Where the asymmetry is near 1, Vzz's sign and axis say little."]}, "run_times": {"this_property": ["r²SCAN single point with electric field gradients (9 atoms, 1,782 k-points): 45 s on 16 vCPUs (Intel Xeon).", "r²SCAN single point with electric field gradients (9 atoms, 833 k-points): 83 s on 4 vCPUs (Intel Xeon).", "r²SCAN single point (9 atoms, 468 k-points): 92 s on 4 vCPUs (Intel Xeon).", "Together these used 24 vCPU-minutes."]}}